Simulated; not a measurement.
{"formula": "Nb4Mo3Cr", "space_group": "P4/mmm", "property": "plasma frequency and Fermi velocity", "method": {"name": "r²SCAN", "program": "The DFT code and BoltzTraP2 26.3.1", "known_error": "In our tests on 28 metals, its plasma frequencies missed the measured ones by 13% in the median and were mostly too high, most of all in the magnets Fe and FeSn, at 1.7 and 2.6 times the measured."}, "notes": ["BoltzTraP2 interpolated the bands from 3480 irreducible k-points. The sums over the Fermi surface are at 300 K, without spin–orbit coupling. The plasma frequency is Drude's, unscreened. All electrons are taken to have one mean free path λ, which isn't calculated. Correlations that make electrons heavier are left out.", "These are the figures of the magnetic order that is given, and can change much with that order.", "The remaining notes are on the crystal's structure and ground state.", "r²SCAN puts the magnetic metals Cr, Fe and Co too low in energy beside many of their compounds, so one that has been made can seem unstable, most of all where that element is among its competing phases.", "r²SCAN can give a metal moments that are too large, or that the real one lacks, and can choose the wrong order."], "values": {"plasma_frequency_eV": 6.37, "rms_fermi_velocity_1e5_m_per_s": 5.91, "resistivity_times_mean_free_path_1e-16_ohm_m2": 8.07, "lowest_plasma_frequency_eV": 5.13, "highest_plasma_frequency_eV": 6.91, "resistivity_times_mean_free_path_along_best_axis_1e-16_ohm_m2": 6.85, "resistivity_times_mean_free_path_along_worst_axis_1e-16_ohm_m2": 12.5}, "structure": {"cell": {"a": 3.194, "c": 12.77}, "sites": [["Nb", "2g", 0, 0, 0.1269], ["Nb", "2g", 0, 0, 0.3793], ["Mo", "1c", 0.5, 0.5, 0], ["Mo", "2h", 0.5, 0.5, 0.2535], ["Cr", "1d", 0.5, 0.5, 0.5]], "relaxed_in": "r²SCAN", "starting_structure": "a calculated one from the Alexandria database"}, "ground_state": {"method": "r²SCAN", "program": "dft", "energy_above_hull_meV_per_atom": 68, "magnetic_order": "antiferromagnetic"}, "notes_on_the_results": {"notes": ["The plasma frequency is 6.91 eV in the ab plane and 5.13 along c, with a root mean square of 6.37. On their own k-mesh, these sums have 0.72 states per eV and atom at the Fermi level.", "The resistivity times λ is 6.85 × 10⁻¹⁶ Ω m² in the ab plane and 12.5 along c, with a harmonic mean of 8.07."]}, "run_times": {"this_property": ["r²SCAN single point with band energies, 22 runs (16 atoms, 338 k-points, spin-polarised): from 36 s (bands at 49 k-points) to 1.8 min (bands at 320 k-points) on 16 vCPUs, summing to 31 min.", "BoltzTraP2, band interpolation and Boltzmann transport, 5 runs (16 atoms, 40 bands): from 15 s (49 irreducible k-points) to 32 s (1,323 irreducible k-points) on 4 vCPUs, summing to 95 s.", "BoltzTraP2, band interpolation and Boltzmann transport (16 atoms, 40 bands, 3,480 irreducible k-points): 2.2 min on 32 vCPUs (AMD EPYC).", "Together these used 9.5 vCPU-hours."]}}